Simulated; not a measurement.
{"formula": "Ca2LaMg", "space_group": "P4mm", "property": "optical response and colour of a metal", "method": {"name": "r²SCAN", "program": "dft", "known_error": "In our tests on 21 metals, its reflectance near 633 nm missed the measured one by 4 percentage points in the median, but by 19 to 28 in copper, TiN and AuAl₂, and in an earlier test by 38 in VN."}, "notes": ["The spectrum is that of independent particles, without local fields or spin–orbit coupling. The free electrons' damping isn't calculated, but taken as 0.1 eV. The transitions between bands are smeared by 0.1 eV, and their lifetimes, which would smooth peaks and dips, are left out.", "A reflectance is a flat surface's at normal incidence, and the colour is that of its mirror reflection in daylight. They and ε are means over polarisations. The film is free-standing and has that mean ε, and the sunlight is AM1.5G. The sphere is far smaller than the wavelength, and a value for a range is a mean over photon energy.", "These are the figures of the magnetic order that is given, and can change much with that order. The plasma energy and colour can be far off if the moments are false. r²SCAN misplaces the f levels of La, so the transitions from or to them are unreliable.", "The lowest plasmon is taken as the first energy at which ε₁ rises through zero with an ε₂ under 2, or under 5 if that zero is sharp. The strongest peak of energy loss can lie far higher. Over 8 eV ε₁ often grazes zero, so the plasmon can be many eV wide, and another zero could have counted. Its energy hasn't been tested against measurement.", "The remaining notes are on the crystal's structure and ground state.", "r²SCAN can give a metal moments that are too large, or that the real one lacks, and can choose the wrong order."], "structure": {"cell": {"a": 3.961, "c": 9.486}, "sites": [["Ca", "1a", 0, 0, 0], ["Ca", "1b", 0.5, 0.5, 0.2985], ["La", "1a", 0, 0, 0.5823], ["Mg", "1b", 0.5, 0.5, 0.7911]], "relaxed_in": "r²SCAN", "starting_structure": "a calculated one from the Alexandria database"}, "values": {"unscreened_plasma_energy_of_free_electrons_eV": 2.24, "least_unscreened_plasma_energy_over_polarisations_eV": 1.29, "polarisation_of_plasmon_and_onset": "across c", "lowest_plasmon_eV": 9.58, "interband_onset_eV": null, "reflectance_percent": {"450 nm": 56, "550 nm": 61, "633 nm": 67, "650 nm": 67}, "permittivity_at_633_nm": {"ε1": -9.7, "ε2": 11}, "interband_ε2": {"0.5 eV": 43, "0.75 eV": 42, "1 eV": 49, "1.25 eV": 27, "1.5 eV": 21, "2 eV": 10, "3 eV": 5.0, "5 eV": 2.7}, "plasmonic_quality_−ε1/ε2_at_633_nm": 0.87, "colour_CIELAB": {"L*": 83, "a*": 2, "b*": 5, "C*": 6}, "sunlight_absorbed_by_an_opaque_piece_percent": 37, "daylight_through_a_10_nm_film_percent": 41, "width_of_hyperbolic_range_eV": 0.0, "absorption_of_a_small_sphere_in_water_um2_per_um3": {"400 to 700 nm": 35, "700 to 1350 nm": 5.4}, "mean_interband_ε2_from_800_to_2500_nm": 37}, "ground_state": {"method": "r²SCAN", "program": "dft", "energy_above_hull_meV_per_atom": 42, "magnetic_order": "ferromagnetic"}, "notes_on_the_results": {"notes": ["The free electrons' plasma energy is 2.24 eV (2.6 across c and 1.3 along c). The plasmon is given for light polarised across c, where the crystal conducts best. That polarisation's ε₁ first rises through zero at 0.50 eV, but with an ε₂ of 54 that is too damped to count as a plasmon. The lowest zero that is sharp, or has little loss, is the plasmon at 9.58 eV.", "Up to 8 eV, the mean ε₂ of the transitions between bands has local peaks of 51 at 0.9 eV and 3.4 at 5.8 eV. For light polarised across c, the ε₂ of the transitions between bands is already over 1 at 0.3 eV, the lowest energy that is looked at, so no onset is given. A clear window, in which it stays under 1 just above the plasmon, is looked for only where the plasmon lies under 5 eV.", "At 633 nm, depending on the polarisation, it reflects 68% across c and 64% along c, a contrast of 5 points by the unrounded values.", "Between 0.5 and 5 eV, a small sphere of it in water absorbs with its most prominent peak at 3.68 eV, where its cross-section for each volume is 107 μm² per μm³ and ε is −2.5 + 3.1i for the polarisation that absorbs most. The sphere's plasmon needs ε₁ near −3.5 and a small ε₂.", "From 0.3 eV, the lowest energy that is looked at, to 0.49 eV, ε₁ is negative for one polarisation and positive for another, and that is the widest of several such stretches. But to count as hyperbolic it has to be larger in size than ε₂ in both, and no such range is 0.05 eV wide. Within that stretch it comes nearest at 0.30 eV, where ε is −27 + 84i across c and 31 + 33i along c."]}, "run_times": {"this_property": ["r²SCAN single point with independent-particle optics (4 atoms, 1,568 k-points, 784-point k-mesh for the optics, 84 bands, k·p interpolation between the k-points, spin-polarised): 2.1 min on 4 vCPUs (Intel Xeon)."]}}